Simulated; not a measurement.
{"formula": "RbLiHgBr4", "space_group": "P2_1/m", "property": "orbital make-up of the electronic states", "method": {"name": "r²SCAN+rVV10, with Löwdin's projections of the states", "program": "our DFT code", "known_error": "In our tests on 61 crystals, our DFT code and VASP agreed within 0.05 eV on a centre and 1 point on a share nine times in ten, but another choice of orbitals often changes a share by 10 to 60% of itself, and typically moves a centre by 0.1 eV, or by 0.3 for an early metal's d and 0.7 for a metal's p."}, "notes": ["Our DFT code projects the states on free atoms' orbitals, made orthogonal by Löwdin's method, and our own script averages over energy, so counts and shares are approximate.", "A shell's centre is the mean energy of the middle 80% of its filled states, over all its element's atoms, and its marks are the means around their 10% and 90% points. Its count includes its share of the bonds, so a formally empty shell has one too.", "Energies are from the valence-band top, and states are counted down to −17 eV. A shell may have gaps between its marks, so its centre is a mean and needn't be a level. Weight in a distant band can pull a mark far out, and the centre too.", "The shares of the highest filled and the lowest empty state are means over any states that are degenerate with them. Those within 0.3 eV can differ, since a flatter band nearby can outweigh that state.", "These states are calculated without spin–orbit coupling, which would split Br 4p, Hg 5d and Rb 4p.", "The remaining notes are on the crystal's structure and ground state.", "The gap of a halide in r²SCAN+rVV10 is typically 25 to 35% too narrow, by our tests."], "caution": "Some of these results are doubtful; see the notes after them.", "structure": {"cell": {"a": 6.491, "b": 7.392, "c": 9.095, "beta": 102.82}, "sites": [["Rb", "2e", 0.2175, 0.25, 0.0644], ["Li", "2e", 0.3389, 0.25, 0.6867], ["Hg", "2e", 0.8167, 0.25, 0.6094], ["Br", "2e", 0.4488, 0.25, 0.4399], ["Br", "2e", 0.6586, 0.25, 0.8931], ["Br", "4f", 0.0942, -0.0063, 0.7171]], "relaxed_in": "r²SCAN+rVV10", "starting_structure": "a calculated one from the Alexandria database"}, "values": {"filled_shells": {"Rb 4p": {"electrons_per_atom": 6.0, "centre_eV": -9.4, "lower_mark_eV": -9.4, "upper_mark_eV": -9.4}, "Hg 5d": {"electrons_per_atom": 10.0, "centre_eV": -5.63, "lower_mark_eV": -6.0, "upper_mark_eV": -4.4}, "Br 4p": {"electrons_per_atom": 5.6, "centre_eV": -1.32, "lower_mark_eV": -3.1, "upper_mark_eV": -0.4}}, "shares_within_0.3_eV_of_the_valence_band_top_percent": {"Br 4p": 93, "Hg 5d": 5, "the rest": 1}, "shares_within_0.3_eV_of_the_conduction_band_bottom_percent": {"Br 4p": 37, "Hg 5d": 1, "the rest": 62}, "shares_of_the_highest_filled_state_percent": {"Br 4p": 95, "Hg 5d": 4, "the rest": 1}, "shares_of_the_lowest_empty_state_percent": {"Br 4p": 33, "Hg 5d": 1, "the rest": 66}}, "ground_state": {"method": "r²SCAN+rVV10", "program": "our DFT code", "energy_above_hull_meV_per_atom": 40, "magnetic_order": "none"}, "notes_on_the_results": {"notes": ["The highest energy at which Rb 4p holds most of the states is −9.34 eV, and the next band begins 3.30 eV above that.", "The rest of the states lies in shells that aren't named, such as most elements' outer s, or in no orbital, as between the atoms. At the conduction-band bottom it is so large that the named shells are a poor description. Most metals' empty p shells aren't projected on, so their neighbours' counts and shares take in part of that weight."]}, "run_times": {"this_property": ["Our DFT code, r²SCAN+rVV10 single point with density of states (14 atoms, 48 k-points, 504-point k-mesh for the density of states): 60 s on 16 vCPUs (Intel Xeon)."]}}